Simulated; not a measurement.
{"formula": "CsTlAgI3", "space_group": "P2_1/m", "property": "Bader charges", "method": {"name": "r²SCAN+rVV10, with Bader's analysis of the density", "program": "our DFT code", "known_error": "In our tests on over 100 crystals, our DFT code's and VASP's mean charges of an element differed by 0.01 e in the median, and by about 0.3 e at most, in perchlorates, where our DFT code's match a calculation with all the electrons."}, "notes": ["Sites are numbered by element in the order of the structure's list, and are given only where an element's atoms differ by 0.05 e or more.", "A Bader charge is not an oxidation state: in a salt it's usually smaller, and in an alloy it also counts how the atoms share the space.", "Our own script averages the atoms' charges, and gives any maximum of the density on a bond between two like atoms of a non-metal or metalloid to those atoms.", "The values leave out spin–orbit coupling.", "The remaining notes are on the crystal's structure and ground state.", "r²SCAN+rVV10 puts Cu's and Ag's filled d levels too high, so such a compound's gap is typically 1 to 2 eV too narrow, and can close.", "With spin–orbit coupling a gap in r²SCAN+rVV10 is usually too narrow, so it needn't be nearer the real one than the gap without."], "caution": "The crystal's structure or ground state is in some doubt; see the notes after the results.", "values": {"mean_charges_e": {"Cs": 0.81, "Tl": 0.58, "Ag": 0.31, "I": -0.57}, "charges_of_unlike_sites_e": {"I1": -0.6, "I2": -0.66, "I3": -0.44}, "mean_basin_volumes_Å3": {"Cs": 39.7, "Tl": 33.1, "Ag": 23.4, "I": 50.3}}, "structure": {"cell": {"a": 10.588, "b": 4.747, "c": 10.659, "beta": 106.8}, "sites": [["Cs", "2e", 0.2004, 0.25, 0.2427], ["Tl", "2e", 0.6557, 0.25, 0.1228], ["Ag", "2e", 0.0745, 0.25, 0.5927], ["I", "2e", 0.0964, 0.25, 0.8642], ["I", "2e", 0.534, 0.25, 0.7871], ["I", "2e", 0.7942, 0.25, 0.4662]], "relaxed_in": "r²SCAN+rVV10", "starting_structure": "a calculated one from the Alexandria database"}, "ground_state": {"method": "r²SCAN+rVV10", "program": "our DFT code", "energy_above_hull_meV_per_atom": 36, "magnetic_order": "none"}, "notes_on_the_results": {"notes": ["The basins leave out 4% of the cell, where the density is under 0.001 electrons per bohr³.", "The remaining notes are on the crystal's structure and ground state.", "The crystal's relaxation moved far from the starting structure."]}, "run_times": {"this_property": ["Our DFT code, r²SCAN+rVV10 single point with Bader charges (12 atoms, 72 k-points): 18 s on 16 vCPUs (Intel Xeon)."]}}